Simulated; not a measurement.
{"formula": "Y3RhO", "space_group": "Cmcm", "property": "plasma frequency and Fermi velocity", "method": {"name": "r²SCAN", "program": "The DFT code and BoltzTraP2 26.3.1", "known_error": "In our tests on 28 metals, its plasma frequencies missed the measured ones by 13% in the median and were mostly too high, most of all in the magnets Fe and FeSn, at 1.7 and 2.6 times the measured."}, "notes": ["BoltzTraP2 interpolated the bands from 197 irreducible k-points. The sums over the Fermi surface are at 300 K, without spin–orbit coupling. The plasma frequency is Drude's, unscreened. All electrons are taken to have one mean free path λ, which isn't calculated. Correlations that make electrons heavier are left out.", "These are the figures of the magnetic order that is given, and can change much with that order."], "caution": "The crystal's structure or ground state is in some doubt; see the notes after the results.", "structure": {"cell": {"a": 3.664, "b": 12.139, "c": 9.134}, "sites": [["Y", "4c", 0, 0.0655, 0.25], ["Y", "8f", 0, 0.3666, 0.0657], ["Rh", "4c", 0, 0.7444, 0.25], ["O", "4a", 0, 0, 0]], "relaxed_in": "r²SCAN", "starting_structure": "a calculated one from the Alexandria database"}, "values": {"plasma_frequency_eV": 2.32, "rms_fermi_velocity_1e5_m_per_s": 2.61, "resistivity_times_mean_free_path_1e-16_ohm_m2": 26.6, "lowest_plasma_frequency_eV": 1.53, "highest_plasma_frequency_eV": 2.68, "resistivity_times_mean_free_path_along_best_axis_1e-16_ohm_m2": 19.5, "resistivity_times_mean_free_path_along_worst_axis_1e-16_ohm_m2": 53.5}, "ground_state": {"method": "r²SCAN", "program": "dft", "energy_above_hull_meV_per_atom": 82, "magnetic_order": "ferromagnetic", "kind_of_order_is_decided_in_this_method": false}, "notes_on_the_results": {"notes": ["The plasma frequency is 2.68 eV along c, 2.57 along a and 1.53 along b, with a root mean square of 2.32.", "The resistivity times λ is 19.5 × 10⁻¹⁶ Ω m² along a, 23.3 along c and 53.5 along b, with a harmonic mean of 26.6.", "The mean plasma frequency is 1.69 eV for the majority spin and 1.58 eV for the minority spin, which add in squares. In these sums the two spins have 0.36 and 0.25 states per eV and atom, with root-mean-square velocities of 2.48 and 2.78 × 10⁵ m/s. With one relaxation time, the current's spin polarisation is 7%, in favour of the majority spin.", "The remaining notes are on the crystal's structure and ground state.", "The magnetic order is undecided, since a rougher run with opposed spins, which are slight within the atomic spheres, ended near or below parallel spins and wasn't followed up. DFT often gives a metal weak moments that the real one lacks, so this one's may not be real."]}, "run_times": {"this_property": ["r²SCAN single point with band energies, 3 runs (10 atoms, 432 k-points, spin-polarised): from 23 s (bands at 88 k-points) to 41 s (bands at 320 k-points) on 16 vCPUs (AMD EPYC), summing to 97 s.", "BoltzTraP2, band interpolation and Boltzmann transport, 2 runs (10 atoms, 14 bands): 6 s (88 irreducible k-points) and 6 s (197 irreducible k-points) on 4 vCPUs (AMD EPYC).", "Together these used 27 vCPU-minutes."]}}